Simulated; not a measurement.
{"formula": "ScMgZn2", "space_group": "Cmcm", "property": "orbital make-up of the electronic states", "method": {"name": "r²SCAN, with Löwdin's projections of the states", "program": "our DFT code", "known_error": "In our tests on 61 crystals, our DFT code and VASP agreed within 0.05 eV on a centre and 1 point on a share nine times in ten, but another choice of orbitals often changes a share by 10 to 60% of itself, and typically moves a centre by 0.1 eV, or by 0.3 for an early metal's d and 0.7 for a metal's p."}, "notes": ["Our DFT code projects the states on free atoms' orbitals, made orthogonal by Löwdin's method, and our own script averages over energy, so counts and shares are approximate.", "A shell's centre is the mean energy of the middle 80% of its filled states, over all its element's atoms, and its marks are the means around their 10% and 90% points. Its count includes its share of the bonds, so a formally empty shell has one too.", "In our tests against measurement (in arXiv:1505.05245 and arXiv:2007.11150), r²SCAN put the d states of Zn and Cd 1.6 to 3.2 eV too high.", "Energies are from the Fermi level, and states are counted down to −17 eV. A shell may have gaps between its marks, so its centre is a mean and needn't be a level. Weight in a distant band can pull a mark far out, and the centre too.", "Densities of states are of both spins, and are converged to about 5%, except beside narrow peaks and in dips. Those at the Fermi level are averaged over about 0.1 eV, so beside a steep edge they take in its tail.", "The d shell of Sc is wide enough to take in part of the neighbours' states, so its weight in the filled states and at the Fermi level can be too high."], "caution": "Some of these results are doubtful; see the notes after them.", "structure": {"cell": {"a": 6.559, "b": 9.542, "c": 4.536}, "sites": [["Sc", "4c", 0, 0.1301, 0.25], ["Mg", "4c", 0, 0.6503, 0.25], ["Zn", "8g", 0.2731, 0.8966, 0.25]], "relaxed_in": "r²SCAN", "starting_structure": "a calculated one from the Open Quantum Materials Database"}, "values": {"filled_shells": {"Sc 3d": {"electrons_per_atom": 2.3, "centre_eV": -1.47, "lower_mark_eV": -4.5, "upper_mark_eV": -0.2}, "Zn 3d": {"electrons_per_atom": 10.0, "centre_eV": -7.35, "lower_mark_eV": -7.5, "upper_mark_eV": -7.1}}, "states_at_the_fermi_level_per_eV_per_atom": 0.48, "mean_states_per_eV_per_atom_in_ranges_from_the_fermi_level": {"−1.5 to 0 eV": 0.53, "−0.3 to 0 eV": 0.54, "0 to 0.3 eV": 0.39, "0 to 1.5 eV": 0.47}, "shares_at_the_fermi_level_percent": {"Sc 3d": 56, "Zn 3d": 1, "the rest": 43}, "states_at_the_fermi_level_per_eV_per_atom_of_its_element": {"Sc 3d": 1.06, "Zn 3d": 0.01}}, "ground_state": {"method": "r²SCAN", "program": "our DFT code", "energy_above_hull_meV_per_atom": 50, "magnetic_order": "none"}, "notes_on_the_results": {"notes": ["Within 1.5 eV of the Fermi level the density of states, per eV and atom and averaged over about 0.1 eV, is highest (0.63) at −1.00 eV. Within 1.5 eV of the Fermi level it is lowest (0.38) at +0.20 eV.", "The rest of the states lies in shells that aren't named, such as most elements' outer s, or in no orbital, as between the atoms. At the Fermi level it is so large that the named shells are a poor description. Most metals' empty p shells aren't projected on, so their neighbours' counts and shares take in part of that weight.", "The remaining notes are on the crystal's structure and ground state.", "The crystal lies 50 meV per atom above another structure of this formula, one from the Materials Project in space group Fm-3m."]}, "run_times": {"this_property": ["Our DFT code, r²SCAN single point with density of states (8 atoms, 392 k-points, 2,160-point k-mesh for the density of states): 32 s on 16 vCPUs (Intel Xeon)."]}}